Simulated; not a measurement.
{"formula": "K3Cu2VCl9", "space_group": "P-3m1", "property": "band gap", "method": {"name": "HSE06, without phonons or spin–orbit coupling", "program": "The DFT code, with its own PAW data", "known_error": "In our tests on 44 magnetic insulators of 3d metals, HSE06 missed the measured gap, mostly an edge of absorption, by 0.7 eV on average, and was usually too wide."}, "notes": ["HSE06 can hold up moments and open a false gap in a compound that is really a metal, as many with one d electron or a mixed valence are.", "The remaining notes are on the crystal's structure and ground state.", "r²SCAN binds monovalent Cu in halides too weakly against divalent Cu and the metal, by 0.3 to 0.5 eV for each Cu atom in our tests against measurement. So it makes the real CuCl, CuBr and CuI unstable, and halides with less Cu too stable.", "r²SCAN+U can choose the wrong magnetic order, or give one to a crystal that really has none."], "caution": "The crystal's structure or ground state is in some doubt; see the notes after the results.", "values": {"band_gap_eV": 0.41, "gap_type": null, "least_direct_gap_eV": null, "sizes_of_the_largest_moments_within_atomic_spheres_μB": {"V": 1.86, "Cu": 0.35, "Cl": 0.13}}, "structure": {"cell": {"a": 6.897, "c": 8.474}, "sites": [["K", "1a", 0, 0, 0], ["K", "2d", "1/3", "2/3", 0.3251], ["Cu", "2d", "1/3", "2/3", 0.851], ["V", "1b", 0, 0, 0.5], ["Cl", "3e", 0.5, 0, 0], ["Cl", "6i", 0.1647, 0.8353, 0.6619]], "relaxed_in": "r²SCAN+U (U = 1 eV on V)", "starting_structure": "a calculated one from the Alexandria database"}, "ground_state": {"method": "r²SCAN+U", "program": "dft", "energy_above_hull_meV_per_atom": 30, "band_gap_eV": 0.0, "magnetic_order": "ferromagnetic"}, "notes_on_the_results": {"notes": ["By itself the majority spin has a gap of 2.18 eV, and the minority spin one of 0.41.", "The band edges were sought over the whole zone, but the least direct gap wasn't.", "HSE06's state is the lowest that the DFT code found in a search among other orbitals, spin states and valences, in the ground state's cell and magnetic order.", "It lies 7.3 meV per atom below the state that HSE06 reaches without a search, which has no gap.", "Its electrons have less symmetry than the structure, which wasn't relaxed in that state.", "A distortion would probably widen the gap.", "The search can miss a lower state, and doesn't try orders of the charges or orbitals that need a larger cell.", "The gap is from a k-mesh of 64 points, and changes by under 1% on one of 216.", "The remaining notes are on the crystal's structure and ground state.", "The crystal comes out as a metal with its U, which suits insulators: a U favours moments, and an order of charges or orbitals that would open a gap can be missed."]}, "run_times": {"this_property": ["HSE06 single point (15 atoms, 4×4×4 k-mesh, spin-polarised): 3.1 min on 16 vCPUs (Intel Xeon).", "HSE06 search for a lower state of the electrons (15 atoms, 4×4×4 k-mesh, spin-polarised): 13 min on 16 vCPUs (Intel Xeon).", "HSE06 single point with a search for the band edges (15 atoms, 4×4×4 k-mesh, spin-polarised): 63 s on 16 vCPUs (Intel Xeon).", "HSE06 single point with a search for the band edges, on a denser k-mesh (15 atoms, 6×6×6 k-mesh, spin-polarised): 3.2 min on 16 vCPUs (Intel Xeon).", "Together these used 5.4 vCPU-hours."]}}